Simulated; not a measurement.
{"material": "amorphous SiO₂/largely crystalline HfO₂ with an oxide layer of 75% Ta and 25% Lu", "family": "dipole layers between amorphous silica and largely crystalline hafnia", "design": {"dopant": "Lu", "codopant": "Ta", "share": 75}, "added_cations_1e14_per_cm2": {"Lu": 1.81, "Ta": 5.44}, "method": "Learned potentials made this structure. NEP89 quenched the two films, and PET-MAD relaxed them, and then, with every mass set to 25 u, melted the middle of the stack at 5000 K, held it at 3200 K for 4.5 ps, cooled it to 1400 K in 9 ps and then to 100 K, and relaxed it. r²SCAN at 500 eV (PAW, Γ point, dipole correction) then relaxed it for up to 12 steps, towards 0.12 eV/Å. Atoms tagged 0 stayed where the potentials put them, and those tagged 2 moved as one body. The undoped stacks' and crystalline oxides' values were calculated beforehand in the DFT code, with the same PAW files. A threshold shift is the vacuum step of a blank, which is the same stack with a layer of HfO₂, less this stack's.", "check_against_measurements": "This method missed its check: for six elements, differences between mean shifts were 0.32 V off, where 0.25 was allowed and predicting no change gives 0.44. That supports a large change's direction, and not its size. The other quantities are unchecked. No measured shift was compared for Lu.", "limits": "There is no silicon channel, gate metal or fixed charge, and the layer was put at the interface by hand. The potentials have no explicit long-range electrostatics. PET-MAD's energies favour large dipoles more than r²SCAN's do, so it probably exaggerates differences between layers. The slab's free faces can set its gap. The melt's height is fixed by an assumed volume for each oxide, which the added thickness mostly repeats.", "note": "This is one small glass. Its step scatters from glass to glass by 0.6 to 1.2 V, depending on the layer, so only the mean of many is a prediction. A state's shares are as the DFT code divides it among the atoms, and another division would give other shares.", "zero_of_the_shifts": "The blank only adds HfO₂ to HfO₂, which should shift nothing, yet its vacuum step lies 0.26 ± 0.05 V from that of the stack with no layer, for an unknown cause. So the zero of these shifts is unsure by about that much, and those from the blank were mostly more negative than the measured ones.", "threshold_shift_of_all_cells_V": {"mean": 0.035, "standard_error": 0.078, "cells": 127, "mean_from_the_stack_with_no_layer": 0.296}, "r2SCAN": {"vacuum_step_hafnia_less_silica_eV": -2.039, "slab_gap_eV": 3.86, "highest_filled_state_shares": {"O": 0.92, "Si": 0.03, "Hf": 0.0, "Ta": 0.0, "Lu": 0.04}, "lowest_empty_state_shares": {"O": 0.39, "Si": 0.0, "Hf": 0.6, "Ta": 0.01, "Lu": 0.0}, "threshold_shift_V": 1.305, "largest_force_left_eV_per_angstrom": 0.119, "dopants": {"Lu": {"effective_coordination_number": 5.02, "oxygen_bond_angstrom": 2.231, "share_of_its_oxygens_on_Si": 0.4, "share_of_its_oxygens_on_Hf": 0.4}, "Ta": {"effective_coordination_number": 5.14, "oxygen_bond_angstrom": 1.945, "share_of_its_oxygens_on_Si": 0.19, "share_of_its_oxygens_on_Hf": 0.5}}, "Si_O_Si_bridges": 44, "oxygens_on_one_Si": 8, "O_O_bonds": 0}, "structure_from_the_learned_potentials": {"cell_angstrom": [10.5, 10.5, 30.0], "elements": "O O Si O O O O O O O Si O O O Si Si O O Si Si O O Si Si O O Si O Si Si O Si Si Si Si Si O Si Si O Si O Si O O O O O Si O O O O O O Si O O O O O O O Si O O Si O O O O O O Hf Hf Hf O O O Hf O O O O O Hf O O O Hf Hf Hf O O O Hf O O O O O Hf O O O O O O O Hf O O O O Hf O Hf O O Hf Hf O O O Hf O O O O O Hf O Hf Hf Hf Hf O Hf O O O Hf O Hf O O Ta O Lu O O Ta O O O O O O O Ta O Ta O O Ta O Ta O Lu O", "tags": "10100010110100101111011010000011100011111111101011110000100000100001011122112221211122111112122221211212212122121111121221112222222111121112222111111111111111111111111111", "positions_angstrom": [[8.615, 8.815, 10.21], [10.096, 2.97, 6.252], [1.317, 9.485, 11.497], [10.276, 7.886, 8.375], [8.275, 9.634, 7.731], [0.673, 5.413, 7.493], [8.54, 5.475, 10.234], [6.567, 9.819, 5.587], [1.136, 6.298, 9.913], [1.554, 2.057, 13.242], [7.968, 6.648, 6.601], [6.554, 6.024, 13.418], [10.433, 0.871, 7.796], [6.603, 4.826, 8.593], [5.475, 5.292, 12.481], [10.237, 1.318, 6.242], [4.188, 1.435, 13.549], [9.37, 2.133, 13.289], [8.174, 2.012, 12.187], [1.533, 4.998, 10.783], [8.426, 7.992, 5.745], [2.496, 10.317, 12.328], [5.376, 2.552, 13.679], [3.906, 7.888, 8.151], [1.758, 5.413, 12.295], [9.047, 0.356, 5.617], [1.273, 0.52, 8.627], [5.052, 3.951, 6.771], [8.095, 9.594, 6.119], [8.754, 8.41, 8.683], [6.135, 4.673, 11.134], [5.054, 7.723, 10.928], [3.081, 2.683, 9.805], [2.573, 0.771, 6.087], [4.541, 2.48, 7.222], [5.128, 10.182, 6.252], [1.714, 8.037, 12.102], [0.217, 1.837, 14.154], [8.749, 9.658, 11.581], [7.887, 9.046, 12.766], [6.93, 5.548, 10.022], [5.164, 8.905, 11.964], [2.876, 1.382, 12.607], [2.761, 4.251, 10.028], [3.383, 2.049, 11.242], [2.347, 10.496, 7.523], [6.735, 2.197, 12.896], [4.578, 6.407, 8.002], [9.323, 4.05, 10.194], [0.254, 4.013, 10.899], [6.383, 7.062, 10.269], [8.363, 3.068, 10.998], [7.896, 7.128, 8.17], [5.435, 1.147, 6.934], [3.135, 2.264, 6.426], [9.962, 4.317, 7.214], [8.194, 0.639, 11.353], [4.354, 2.448, 8.828], [2.32, 7.533, 7.912], [6.473, 6.124, 6.244], [8.878, 5.3, 6.491], [1.109, 0.936, 5.406], [4.095, 8.25, 9.712], [0.96, 6.769, 8.387], [9.624, 3.639, 8.661], [4.681, 8.892, 7.137], [5.628, 5.337, 7.394], [1.773, 1.952, 9.199], [3.78, 10.468, 5.328], [10.316, 9.806, 11.986], [0.343, 2.745, 15.491], [1.297, 9.967, 9.9], [5.799, 5.719, 22.662], [7.054, 2.217, 24.243], [8.437, 4.169, 18.607], [6.339, 2.235, 20.697], [8.522, 5.722, 22.848], [5.799, 2.218, 22.661], [5.762, 0.469, 24.618], [3.404, 7.595, 19.348], [5.76, 7.474, 24.617], [10.394, 0.568, 20.881], [6.729, 0.69, 17.468], [1.785, 4.264, 20.209], [0.507, 3.97, 24.609], [9.638, 7.47, 23.136], [0.884, 8.682, 17.094], [9.798, 7.497, 21.054], [7.199, 3.993, 20.459], [3.606, 0.486, 19.201], [8.431, 7.458, 19.414], [7.056, 9.216, 24.243], [7.211, 0.392, 20.452], [3.274, 2.22, 22.857], [5.802, 9.215, 22.66], [9.636, 3.97, 23.135], [0.507, 0.469, 24.61], [7.105, 7.461, 20.902], [8.524, 9.219, 22.849], [4.708, 3.895, 21.035], [8.941, 4.814, 16.693], [4.386, 7.472, 23.147], [5.788, 8.397, 14.843], [8.203, 7.468, 24.666], [2.948, 3.97, 24.669], [4.633, 0.363, 21.018], [5.76, 3.972, 24.618], [4.987, 2.152, 19.23], [8.201, 3.97, 24.662], [1.798, 9.219, 24.243], [1.457, 5.839, 16.954], [0.506, 7.47, 24.61], [4.245, 5.689, 19.284], [0.154, 0.286, 14.655], [5.939, 5.687, 20.49], [3.941, 3.494, 17.392], [0.31, 2.442, 20.077], [0.55, 5.714, 22.653], [9.815, 3.956, 20.987], [1.8, 5.718, 24.242], [7.055, 5.72, 24.243], [2.238, 9.55, 19.541], [6.817, 3.375, 17.716], [5.696, 2.505, 15.264], [9.637, 0.471, 23.137], [3.271, 9.222, 22.857], [2.947, 0.47, 24.672], [3.272, 5.721, 22.856], [0.546, 2.218, 22.655], [8.203, 0.468, 24.664], [4.388, 0.471, 23.148], [9.556, 9.227, 19.171], [7.503, 7.668, 14.034], [0.531, 9.186, 20.508], [6.02, 9.208, 20.542], [4.388, 3.972, 23.146], [1.69, 7.244, 20.261], [3.509, 3.759, 19.34], [4.605, 7.546, 20.999], [0.548, 9.215, 22.655], [8.52, 2.219, 22.849], [1.8, 2.219, 24.241], [2.946, 7.47, 24.67], [0.46, 5.684, 20.555], [3.194, 9.101, 15.411], [3.651, 7.536, 17.344], [5.409, 2.331, 17.098], [2.692, 6.706, 14.453], [3.78, 8.39, 13.462], [8.72, 2.021, 19.22], [9.695, 5.899, 19.035], [0.71, 6.607, 13.394], [2.25, 1.934, 19.501], [4.808, 4.014, 13.239], [9.44, 6.861, 13.064], [0.334, 5.259, 14.688], [7.156, 5.932, 18.853], [8.618, 8.384, 15.619], [9.41, 0.217, 17.078], [0.207, 4.436, 16.408], [0.029, 3.475, 18.251], [8.21, 0.247, 18.524], [4.157, 0.692, 17.252], [4.711, 9.189, 18.971], [10.155, 9.405, 15.852], [7.19, 8.961, 18.729], [2.169, 7.507, 16.083], [0.675, 8.099, 14.727], [4.953, 9.225, 16.614], [4.432, 6.486, 11.936]]}, "structure_after_r2SCAN": {"cell_angstrom": [10.5, 10.5, 30.0], "elements": "O O Si O O O O O O O Si O O O Si Si O O Si Si O O Si Si O O Si O Si Si O Si Si Si Si Si O Si Si O Si O Si O O O O O Si O O O O O O Si O O O O O O O Si O O Si O O O O O O Hf Hf Hf O O O Hf O O O O O Hf O O O Hf Hf Hf O O O Hf O O O O O Hf O O O O O O O Hf O O O O Hf O Hf O O Hf Hf O O O Hf O O O O O Hf O Hf Hf Hf Hf O Hf O O O Hf O Hf O O Ta O Lu O O Ta O O O O O O O Ta O Ta O O Ta O Ta O Lu O", "tags": "10100010110100101111011010000011100011111111101011110000100000100001011122112221211122111112122221211212212122121111121221112222222111121112222111111111111111111111111111", "positions_angstrom": [[8.632, 8.858, 10.206], [10.096, 2.97, 6.252], [1.341, 9.57, 11.509], [10.276, 7.886, 8.375], [8.275, 9.634, 7.731], [0.673, 5.413, 7.493], [8.554, 5.504, 10.219], [6.567, 9.819, 5.587], [1.116, 6.329, 9.923], [1.54, 2.197, 13.246], [7.968, 6.648, 6.601], [6.642, 6.103, 13.456], [10.433, 0.871, 7.796], [6.603, 4.826, 8.593], [5.542, 5.402, 12.513], [10.237, 1.318, 6.242], [4.169, 1.579, 13.583], [9.347, 2.226, 13.329], [8.169, 2.068, 12.206], [1.538, 5.028, 10.772], [8.426, 7.992, 5.745], [2.487, 10.448, 12.338], [5.382, 2.674, 13.69], [3.906, 7.888, 8.151], [1.818, 5.48, 12.27], [9.047, 0.356, 5.617], [1.273, 0.52, 8.627], [5.052, 3.951, 6.771], [8.095, 9.594, 6.119], [8.754, 8.41, 8.683], [6.17, 4.758, 11.167], [5.093, 7.805, 10.91], [3.076, 2.714, 9.787], [2.573, 0.771, 6.087], [4.541, 2.48, 7.222], [5.128, 10.182, 6.252], [1.786, 8.135, 12.118], [0.213, 1.956, 14.169], [8.767, 9.692, 11.58], [7.924, 9.045, 12.768], [6.942, 5.59, 10.002], [5.218, 9.029, 11.9], [2.862, 1.513, 12.622], [2.741, 4.287, 9.971], [3.383, 2.166, 11.261], [2.347, 10.496, 7.523], [6.72, 2.274, 12.898], [4.578, 6.407, 8.002], [9.331, 4.074, 10.19], [0.258, 4.05, 10.914], [6.399, 7.113, 10.238], [8.372, 3.095, 10.999], [7.896, 7.128, 8.17], [5.435, 1.147, 6.934], [3.135, 2.264, 6.426], [9.962, 4.317, 7.214], [8.187, 0.672, 11.419], [4.354, 2.448, 8.828], [2.32, 7.533, 7.912], [6.473, 6.124, 6.244], [8.878, 5.3, 6.491], [1.109, 0.936, 5.406], [4.094, 8.267, 9.708], [0.96, 6.769, 8.387], [9.624, 3.639, 8.661], [4.681, 8.892, 7.137], [5.628, 5.337, 7.394], [1.776, 1.95, 9.208], [3.78, 10.468, 5.328], [10.33, 9.854, 11.993], [0.344, 2.862, 15.511], [1.307, 9.981, 9.906], [6.025, 5.995, 22.722], [7.28, 2.493, 24.304], [8.58, 4.43, 18.595], [6.506, 2.489, 20.739], [8.748, 5.997, 22.909], [6.026, 2.494, 22.722], [5.988, 0.744, 24.679], [3.581, 7.872, 19.407], [5.986, 7.75, 24.678], [10.598, 0.852, 20.941], [6.879, 1.006, 17.565], [1.953, 4.546, 20.216], [0.733, 4.246, 24.67], [9.864, 7.746, 23.197], [0.994, 8.856, 17.123], [9.984, 7.764, 21.11], [7.369, 4.247, 20.472], [3.789, 0.758, 19.254], [8.617, 7.729, 19.46], [7.282, 9.492, 24.304], [7.4, 0.66, 20.517], [3.5, 2.496, 22.918], [6.028, 9.491, 22.72], [9.862, 4.246, 23.196], [0.734, 0.745, 24.671], [7.3, 7.726, 20.955], [8.75, 9.495, 22.91], [4.895, 4.158, 21.092], [9.114, 5.063, 16.702], [4.612, 7.748, 23.208], [5.887, 8.529, 14.853], [8.429, 7.744, 24.727], [3.174, 4.246, 24.73], [4.84, 0.656, 21.069], [5.986, 4.248, 24.679], [5.159, 2.433, 19.259], [8.427, 4.246, 24.722], [2.025, 9.494, 24.304], [1.603, 6.002, 16.958], [0.732, 7.746, 24.671], [4.44, 5.967, 19.346], [0.194, 0.398, 14.646], [6.132, 5.955, 20.533], [4.081, 3.761, 17.43], [0.5, 2.724, 20.094], [0.776, 5.99, 22.714], [10.021, 4.213, 21.058], [2.026, 5.993, 24.302], [7.281, 5.996, 24.304], [2.43, 9.823, 19.62], [6.958, 3.668, 17.689], [5.747, 2.643, 15.273], [9.863, 0.746, 23.198], [3.498, 9.498, 22.918], [3.174, 0.746, 24.733], [3.498, 5.997, 22.916], [0.773, 2.494, 22.716], [8.429, 0.744, 24.725], [4.614, 0.746, 23.209], [9.745, 9.499, 19.244], [7.612, 7.726, 14.092], [0.714, 9.461, 20.562], [6.209, 9.475, 20.591], [4.614, 4.248, 23.207], [1.863, 7.509, 20.298], [3.687, 4.041, 19.384], [4.792, 7.828, 21.064], [0.775, 9.491, 22.716], [8.746, 2.495, 22.91], [2.027, 2.495, 24.302], [3.172, 7.746, 24.731], [0.628, 5.954, 20.606], [3.305, 9.275, 15.424], [3.741, 7.777, 17.406], [5.544, 2.587, 17.125], [2.801, 6.877, 14.472], [3.921, 8.529, 13.48], [8.878, 2.287, 19.233], [9.851, 6.143, 19.096], [0.846, 6.726, 13.379], [2.44, 2.213, 19.538], [4.839, 4.148, 13.281], [9.561, 6.957, 13.14], [0.518, 5.354, 14.677], [7.319, 6.211, 18.893], [8.713, 8.484, 15.674], [9.496, 0.364, 17.074], [0.354, 4.587, 16.391], [0.188, 3.705, 18.276], [8.37, 0.508, 18.56], [4.305, 0.936, 17.301], [4.893, 9.448, 19.016], [10.242, 9.527, 15.867], [7.367, 9.232, 18.793], [2.261, 7.672, 16.112], [0.774, 8.206, 14.774], [5.032, 9.422, 16.613], [4.513, 6.611, 11.99]]}, "run_times": ["melt and quench of 2 cells with the learned potential PET-MAD, 64 runs (170 atoms): 3,289 to 6,056 s each on 4 vCPUs (AMD EPYC, Intel Xeon).", "r²SCAN relaxation, 127 runs (170 atoms): 133 to 1,243 s each on 16 vCPUs (AMD EPYC, Intel Xeon).", "HSE06 single point, 4 runs (170 atoms): 658 to 1,104 s each on 16 vCPUs (AMD EPYC, Intel Xeon)."]}